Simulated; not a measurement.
{"formula": "Ca3CeTh2P6", "space_group": "C2/m", "property": "orbital make-up of the electronic states", "method": {"name": "r²SCAN+rVV10, with Löwdin's projections of the states", "program": "our DFT code", "known_error": "In our tests on 61 crystals, our DFT code and VASP agreed within 0.05 eV on a centre and 1 point on a share nine times in ten, but another choice of orbitals often changes a share by 10 to 60% of itself, and typically moves a centre by 0.1 eV, or by 0.3 for an early metal's d and 0.7 for a metal's p."}, "notes": ["Our DFT code projects the states on free atoms' orbitals, made orthogonal by Löwdin's method, and our own script averages over energy, so counts and shares are approximate.", "A shell's centre is the mean energy of the middle 80% of its filled states, over all its element's atoms, and its marks are the means around their 10% and 90% points. Its count includes its share of the bonds, so a formally empty shell has one too.", "The shares of the highest filled and the lowest empty state are means over any states that are degenerate with them. Those within 0.3 eV can differ, since a flatter band nearby can outweigh that state.", "In reality the 5f states of Th are much changed by spin–orbit coupling and by correlation, which are left out, so their figures are only a rough guide.", "The rest of the states lies in shells that aren't named, such as most elements' outer s, or in no orbital, as between the atoms. Most metals' empty p shells aren't projected on, so their neighbours' counts and shares take in part of that weight.", "The empty d shell of Ca is projected on for the shares, and not for the counts.", "The d shells of Ca, Ce and Th are wide enough to take in part of the neighbours' states, so their weight in the filled states can be too high.", "The f shell of Th is empty in the free atom, so its count is mixed in from other states, and its weight in the filled states depends much on the projection.", "These states are calculated without spin–orbit coupling, which would split Ce 4f, Th 5f and Th 6d.", "The remaining notes are on the crystal's structure and ground state.", "r²SCAN leaves the 4f electron of trivalent Ce at the Fermi level, which can make an insulator a metal. A partly filled 4f shell has several states in r²SCAN, and a calculation can end in one that is up to 0.1 eV per atom above the lowest."], "caution": "The crystal's structure or ground state is in some doubt; see the notes after the results.", "structure": {"cell": {"a": 7.218, "b": 12.501, "c": 7.106, "beta": 109.79}, "sites": [["Ca", "2a", 0, 0, 0], ["Ca", "4g", 0, 0.3333, 0], ["Ce", "2d", 0, 0.5, 0.5], ["Th", "4h", 0, 0.1666, 0.5], ["P", "4i", 0.2498, 0, 0.737], ["P", "8j", 0.244, 0.3353, 0.7378]], "relaxed_in": "r²SCAN+rVV10", "starting_structure": "a calculated one from the Alexandria database"}, "values": {"filled_shells": {"Ce 5d": {"electrons_per_atom": 2.3, "centre_eV": null, "lower_mark_eV": null, "upper_mark_eV": -0.8}, "Ce 4f": {"electrons_per_atom": 1.0, "centre_eV": -0.55, "lower_mark_eV": -1.6, "upper_mark_eV": -0.2}, "Th 6d": {"electrons_per_atom": 2.5, "centre_eV": null, "lower_mark_eV": null, "upper_mark_eV": -0.9}, "Th 5f": {"electrons_per_atom": 0.5, "centre_eV": -0.87, "lower_mark_eV": -4.2, "upper_mark_eV": -0.3}, "P 3p": {"electrons_per_atom": 4.1, "centre_eV": -1.32, "lower_mark_eV": -2.6, "upper_mark_eV": -0.4}}, "shares_within_0.3_eV_of_the_valence_band_top_percent": {"P 3p": 65, "Ce 4f": 12, "Th 5f": 10, "Ca 3d": 7, "Th 6d": 2, "Ce 5d": 1, "the rest": 2}, "shares_within_0.3_eV_of_the_conduction_band_bottom_percent": {"Ce 4f": 89, "Th 6d": 4, "Ca 3d": 3, "P 3p": 2, "Th 5f": 1, "Ce 5d": 1, "the rest": 1}, "shares_of_the_highest_filled_state_percent": {"P 3p": 60, "Ce 4f": 26, "Th 5f": 13, "the rest": 1}, "shares_of_the_lowest_empty_state_percent": {"Th 6d": 39, "Ca 3d": 34, "Ce 5d": 17, "P 3p": 5, "the rest": 5}}, "ground_state": {"method": "r²SCAN+rVV10", "program": "our DFT code", "energy_above_hull_meV_per_atom": 1, "magnetic_order": "none"}, "notes_on_the_results": {"notes": ["Part of Ce 5d lies far down, among the s bands, which pull its lower mark down to −8.7 eV, and can pull its centre too, which comes out at −2.39 eV, so neither is given as a value.", "Part of Th 6d lies far down, among the s bands, which pull its lower mark down to −8.8 eV, and can pull its centre too, which comes out at −2.56 eV, so neither is given as a value.", "Energies are from the valence-band top, and states are counted down to −12 eV, or −17 for Ce 5d, Th 6d and P 3p. A shell may have gaps between its marks, so its centre is a mean and needn't be a level. Weight in a distant band can pull a mark far out, and the centre too.", "The remaining notes are on the crystal's structure and ground state.", "At its size, the gap in r²SCAN+rVV10 is typically 20 to 40% too narrow, by our tests, and can be under half the real one.", "Its Ce comes out tetravalent, with no moment, which is doubtful in a compound without N, O, F or Cl: in our tests Ce was trivalent in all 30 such compounds that had a gap and a measured structure, though most of their formulas ask for that. So the real crystal, if it exists, may have moments on Ce, and then a narrower gap or none, whatever the method's usual error."]}, "run_times": {"this_property": ["Our DFT code, r²SCAN+rVV10 single point with density of states, 2 runs (12 atoms, 5×5×5 k-mesh, 900-point k-mesh for the density of states): 80 to 88 s each on 16 vCPUs (Intel Xeon).", "Of these, the runs added for the analysis of the shells (methods run: r²SCAN+rVV10) used 23 vCPU-minutes.", "Of these, the runs added for the analysis of the band edges (methods run: r²SCAN+rVV10) used 21 vCPU-minutes.", "A calculation may also rest on runs that weren't added for it."]}}